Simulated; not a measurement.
{"formula": "CsLaCuCl6", "space_group": "C2", "property": "band gap", "method": {"name": "HSE06, without phonons or spin–orbit coupling", "program": "dft", "known_error": "In our tests on 44 magnetic insulators of 3d metals, HSE06 missed the measured gap, mostly an edge of absorption, by 0.7 eV on average, and was usually too wide."}, "notes": ["Whether the gap is direct is judged in the zone of the magnetic cell, which is twice as large as the crystal's primitive cell and folds its bands.", "Excitations within a partly filled d shell can absorb light far below this gap.", "The remaining notes are on the crystal's structure and ground state.", "r²SCAN+rVV10 can choose the wrong magnetic order, or give one to a crystal that really has none."], "caution": "The crystal's structure or ground state is in some doubt; see the notes after the results.", "structure": {"cell": {"a": 7.122, "b": 10.483, "c": 7.99, "beta": 98.57}, "sites": [["Cs", "2a", 0, 0, 0], ["La", "2b", 0, 0.6495, 0.5], ["Cu", "2b", 0, 0.2708, 0.5], ["Cl", "4c", 0.1664, 0.4228, 0.6625], ["Cl", "4c", 0.1744, 0.1181, 0.6581], ["Cl", "4c", 0.2246, 0.7653, 0.76]], "relaxed_in": "r²SCAN+rVV10", "starting_structure": "a calculated one from the Alexandria database"}, "values": {"band_gap_eV": 3.07, "gap_type": "indirect, but nearly direct", "least_direct_gap_eV": 3.1, "sizes_of_the_largest_moments_within_atomic_spheres_μB": {"Cu": 0.66}}, "ground_state": {"method": "r²SCAN+rVV10", "program": "dft", "energy_above_hull_meV_per_atom": 109, "band_gap_eV": 1.39, "magnetic_order": "antiferromagnetic", "kind_of_order_is_decided_in_this_method": false}, "notes_on_the_results": {"notes": ["The remaining notes are on the crystal's structure and ground state.", "The crystal's relaxation moved far from the starting structure.", "The magnetic order is undecided, since the lowest states are too close to rank with confidence.", "The gap depends on the order: in r²SCAN+rVV10 and on the same k-points, another state, with a net moment of 1.0 μB per formula unit, has a gap that is 0.12 eV narrower."]}, "run_times": {"this_property": ["HSE06 single point with band energies (18 atoms, 18 k-points, bands at 8 k-points, spin-polarised): 67 s on 32 vCPUs (Intel Xeon)."]}}